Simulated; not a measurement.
{"formula": "TiCoNiIr", "space_group": "Pmmm", "property": "magnetic moments under pressure", "method": {"name": "r²SCAN, from cells of slightly less and more volume with the shape and atoms relaxed, at 0 K", "program": "dft", "known_error": "In our tests of r²SCAN on three strongly magnetic metals, the net moment's fall with pressure was within 12% of the measured one in two of them, but three times too small in YFe₂, and in 29 crystals whose d ln m/d ln V was 1 or more, another meta-GGA found no magnetic order in half, and typically differed by a factor of two in the rest."}, "notes": ["The values leave out spin–orbit coupling.", "The remaining notes are on the crystal's structure and ground state.", "r²SCAN puts the magnetic metals Cr, Fe and Co too low in energy beside many of their compounds, so one that has been made can seem unstable, most of all where that element is among its competing phases.", "r²SCAN can give a metal moments that are too large, or that the real one lacks, and can choose the wrong order."], "structure": {"cell": {"a": 3.734, "b": 3.658, "c": 3.693}, "sites": [["Ti", "1a", 0, 0, 0], ["Co", "1d", 0.5, 0, 0.5], ["Ni", "1g", 0, 0.5, 0.5], ["Ir", "1f", 0.5, 0.5, 0]], "relaxed_in": "r²SCAN", "starting_structure": "a calculated one from the Alexandria database"}, "values": {"log_moment_slope_with_log_volume": 1.48, "hydrostatic_bulk_modulus_GPa": 223}, "ground_state": {"method": "r²SCAN", "program": "dft", "energy_above_hull_meV_per_atom": 27, "magnetic_order": "ferromagnetic"}, "notes_on_the_results": {"notes": ["With 2% less and more volume (steps of 0.02 in ln V), and the shape and atoms relaxed, in the same magnetic order, the pressure changes by +4.66 and −4.27 GPa, which is a bulk modulus of 223 GPa. Each 1% of volume changes a by 0.40%, b by 0.25% and c by 0.36%.", "The integral of the spin density's size, which is 0.67 μB per atom, changes by −3.00% when squeezed and by +2.94% when stretched, so d ln m/d ln V is 1.48. The net moment changes by −0.034 and +0.032 μB per formula unit."]}, "run_times": {"this_property": ["r²SCAN relaxation in a fixed cell, 6 runs (4 atoms, 4,056 k-points, spin-polarised, 1 step): 11 to 43 s each on 16 vCPUs, summing to 1.8 min."]}}